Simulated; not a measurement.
{"property": "XPS core-level shifts at a defect", "host": "hexagonal La₂O₃", "formula": "La2O3", "space_group": "P-3m1", "defect": "N on a site of O next to Zr on a site of La", "symbol": "N_O–Zr_La(-2)", "charge": -2, "series": ["Core-level shifts of N in hexagonal La₂O₃", "Core-level shifts of Zr in hexagonal La₂O₃", "Core-level shifts of the host's atoms around a guest on a site of O next to Zr on a site of La in hexagonal La₂O₃"], "method": "Every value is calculated by DFT, and not measured, in the plane-wave PAW program VASP 6.6.1. The cell has 120 sites, on a lattice from r²SCAN in our DFT code, with one mean-value k-point, a cutoff of 410 eV and the PAW files La, N, O and Zr_sv. The start is the lowest state of this charge in an earlier search of many sites, shapes and spins, in r²SCAN and HSE06. Its relaxation is in the meta-GGA r²SCAN, as a closed shell. That state's bonds, charges and core levels are used to choose at most three atoms, within 5.5 Å of the defect. On that structure, r²SCAN, the screened hybrid HSE06 and the GGA PBEsol give each one's binding energy as the difference of two total energies (ΔSCF), without and with a whole core hole. Its electron leaves the cell, the valence electrons relax, and the atoms and the other core electrons are held. The hole has no spin, and there is no spin–orbit coupling. Such an energy holds a constant of the PAW file, so only its shift is given, from a reference in the same supercell. Our own code aligns each cell with the perfect one by its far atoms' core levels, and takes out the potential of a charged defect's images, as Kumagai and Oba's point charges (Phys. Rev. B 89, 195205) in the crystal's calculated static permittivity. Bader charges are from critic2, with the smooth valence density summed in the whole density's basins, so they can differ from all-electron ones. The warm-ups start from neutral atoms' density, which in a charged cell draws a harmless warning from VASP's mixer (BRMIX).", "definitions": "A positive shift is to a higher binding energy. It's that between two peaks of one sample, with one Fermi level, in the limit of few defects. A defect that moves the Fermi level also moves all the peaks together, which isn't counted. A charged defect's own potential is counted, with no screening by free carriers or by a nearby defect of the other sign. The initial-state part is from the Kohn–Sham core level in the ground state, and the screening part is the rest, which is negative where the electrons screen the hole better than at the reference. The final state is the one that an SCF with a closed shell reached, and there are no satellites, widths or intensities. Few atoms lie beside a dilute defect, so a shift doesn't show that its peak could be seen. A small v is a vacancy.", "lab_check": "This method missed its lab check, whose mark was a mean miss of 25%. On 36 shifts of a host's atom with one or two known bonds changed, r²SCAN's mean miss was 0.63 eV, or 56% of the measured shifts' mean size (59% in HSE06 and 52% in PBEsol). Of the 34 that were measured at 0.3 eV or more, it gave 33 the right sign and 1 almost no shift, but it gave the smaller shift of Si–H in silicon the wrong sign. All are lines of O, C, Si, Ge or As, so no metal's line was checked, and none was measured at a lone defect in a bulk crystal. They are of the same bond at a surface, at an interface or in a film, where its strain, screening and charge differ. Our shift was too large in 13 of the 14 where our defect was charged (mostly O–H), and too small in 15 of the 22 where it was neutral. On 6 shifts between two forms of a guest, mostly in heavily doped or implanted samples, r²SCAN's mean miss was 2.55 eV (89%), with every sign right. Most of that miss is from two shifts in SiO₂ between forms of opposite charge, which it made about 2.5 times too large.", "known_error": "In our tests in r²SCAN, a cell about twice as large moved 35 shifts at 16 charged defects by a mean 0.02 eV (1.5% of their mean size) and at most 0.08, and 12 shifts at 6 neutral ones by a mean 0.04 eV (6%) and at most 0.15, at a deep defect in silicon. A cutoff of 600 eV with harder PAW files for the light elements moved 20 shifts by a mean 0.01 eV (0.7%). Like atoms' core levels in the perfect cells differ by up to 0.04 eV, and mostly by under 0.01, so a shift of under 0.1 eV means little. Searching 61 defects again, with three times the random moves, found a lower state at 7 of their 183 stable charges (4%).", "notes": ["A list of an atom's neighbours stops at twelve or fourteen, and may skip mere contacts, so more atoms can lie within its range of lengths."], "lines": [{"line": "N 1s", "atom": "N1", "which": "the defect's own N", "neighbours_in_r²SCAN": "1 Zr at 2.09 Å and 5 La at 2.69 to 3.25 Å", "Bader_charge_in_r²SCAN_e": -1.8, "against": "the line of N_O(-1) in the same crystal", "shift_eV": {"r²SCAN": 0.11, "HSE06": 0.14, "PBEsol": 0.15}, "agreement_between_methods": "The three methods agree on the sign. They span 0.04 eV, or 30% of their mean size.", "parts_in_r²SCAN_eV": {"initial_state": 0.25, "screening": -0.14}, "alignment_and_images_included_in_r²SCAN_eV": -0.16, "reference_sites_in_r²SCAN": [{"neighbours": "4 La at 2.33 to 2.39 Å and 3 O at 2.96 to 2.97 Å", "Bader_charge_e": -1.7}]}, {"line": "Zr 3d", "atom": "Zr2", "which": "the defect's own Zr", "neighbours_in_r²SCAN": "1 N at 2.09 Å and 4 O at 2.09 to 2.41 Å", "Bader_charge_in_r²SCAN_e": 1.88, "against": "the line of Zr_La(+1) in the same crystal", "shift_eV": {"r²SCAN": -2.49, "HSE06": -2.82, "PBEsol": -2.14}, "agreement_between_methods": "The three methods agree on the sign. They span 0.68 eV, or 27% of their mean size.", "parts_in_r²SCAN_eV": {"initial_state": -1.61, "screening": -0.88}, "alignment_and_images_included_in_r²SCAN_eV": -0.31, "reference_sites_in_r²SCAN": [{"neighbours": "6 O at 2.06 to 2.24 Å", "Bader_charge_e": 2.58}]}, {"line": "O 1s", "atom": "O6", "which": "the O whose bonds the defect changes most, or one of several such, which is on or near a site of its own, 2.4 Å from the nearest part of the defect", "neighbours_in_r²SCAN": "3 La at 2.40 to 2.56 Å and 1 Zr at 2.41 Å", "Bader_charge_in_r²SCAN_e": -1.4, "against": "the line of O on the same kind of site in the perfect crystal", "shift_eV": {"r²SCAN": -0.47, "HSE06": -0.51, "PBEsol": -0.44}, "shift_from_the_mean_line_of_all_its_sites_eV": {"r²SCAN": -0.34, "HSE06": -0.38, "PBEsol": -0.32}, "agreement_between_methods": "The three methods agree on the sign. They span 0.07 eV, or 15% of their mean size.", "parts_in_r²SCAN_eV": {"initial_state": -0.27, "screening": -0.2}, "alignment_and_images_included_in_r²SCAN_eV": -0.25, "reference_sites_in_r²SCAN": [{"share": 0.33, "neighbours": "6 La at 2.73 Å", "Bader_charge_e": -1.44, "shift_from_the_mean_eV": -0.26}, {"is_this_atom's": true, "share": 0.67, "neighbours": "4 La at 2.37 to 2.45 Å", "Bader_charge_e": -1.36, "shift_from_the_mean_eV": 0.13}]}], "structure_in_r²SCAN": {"shape": "One N lies 0.49 Å from a 6-fold site of O, with 1 Zr at 2.09 Å, 5 La at 2.69 to 3.25 Å and 6 O at 2.93 to 3.40 Å. One Zr lies 0.54 Å from a 7-fold site of La, with 1 N at 2.09 Å and 4 O at 2.09 to 2.41 Å. Those two atoms are 2.09 Å apart. The site of O that holds N is of kind 1 of 2, which has 6 La at 2.73 Å in the perfect crystal.", "largest_force_eV_per_Å": 0.02, "nearest_and_most_shifted_atoms": {"columns": "atom, x, y and z (Å from the defect's middle), Bader charge (e), and initial-state shift (eV; La 3d, N 1s, O 1s and Zr 3d) from its own site in the perfect crystal, or for one of the defect's own atoms from its reference", "rows": ["N1 0.618 -0.358 0.764 -1.80 +0.25", "Zr2 -0.618 0.358 -0.764 +1.88 -1.61", "O3 0.792 1.846 -1.164 -1.38 -0.02", "O4 -1.186 -1.612 -1.184 -1.38 -0.01", "O5 -1.035 0.612 -3.034 -1.39 -0.24", "O6 -2.696 1.549 -1.016 -1.40 -0.27", "La7 0.911 -2.694 -0.535 +1.95 -0.28", "La8 2.788 0.585 -0.518 +1.95 -0.29", "La9 -1.064 -1.622 2.477 +2.07 -0.28", "La10 0.877 1.747 2.468 +2.07 -0.28", "O11 -1.056 0.620 3.257 -1.37 -0.25", "La12 2.991 -1.720 2.516 +2.05 -0.12", "O13 3.020 -1.722 -1.046 -1.38 -0.19", "O14 -3.180 -0.727 1.165 -1.43 -0.37", "O15 2.885 0.569 3.105 -1.38 -0.19", "O16 0.960 -2.772 3.135 -1.38 -0.18", "O17 -0.982 3.136 1.165 -1.43 -0.36", "La18 0.971 1.691 -3.581 +2.01 -0.33", "La19 -2.955 1.680 -3.556 +2.06 -0.39", "La20 -3.020 -2.854 -0.474 +2.08 -0.34", "La21 0.952 4.062 -0.471 +2.08 -0.36"]}, "references": {"N_O(-1)": "One N lies on a 4-fold site of O, with 4 La at 2.33 to 2.39 Å and 3 O at 2.96 to 2.97 Å. The site of O that holds N is of kind 2 of 2, which has 4 La at 2.37 to 2.45 Å in the perfect crystal.", "Zr_La(+1)": "One Zr lies on a 7-fold site of La, with 6 O at 2.06 to 2.24 Å."}, "primitive_cell_Å": ["3.9352 0.0000 0.0000", "-1.9676 3.4080 0.0000", "0.0000 0.0000 6.1270"], "supercell_matrix": [[2, 4, 0], [2, -2, 0], [-1, -2, -2]], "nearest_image_Å": 13.6}, "run_times": ["r²SCAN relaxation in VASP, with core levels and a triplet's single point, 3 runs (120 atoms): 3,384 to 4,998 s each on 16 vCPUs (AMD EPYC).", "r²SCAN relaxation of the perfect cell in VASP, with core levels (120 atoms): 1,021 s on 16 vCPUs (AMD EPYC).", "r²SCAN single point in VASP, and its Bader charges in critic2, 4 runs (120 atoms): 481 to 2,693 s each on 16 vCPUs (AMD EPYC, Intel Xeon).", "r²SCAN single points without a core hole and with each, in VASP, from a semilocal warm-up, 4 runs (120 atoms): 2,306 to 3,033 s each on 16 vCPUs (AMD EPYC, Intel Xeon).", "HSE06 single point without a core hole, in VASP, from a semilocal warm-up, 4 runs (120 atoms): 1,283 to 1,659 s each on 16 vCPUs (AMD EPYC, Intel Xeon).", "HSE06 single point with a core hole, in VASP, from a semilocal warm-up, 7 runs (120 atoms): 1,027 to 2,354 s each on 16 vCPUs (AMD EPYC, Intel Xeon).", "PBEsol single points without a core hole and with each, in VASP, from a semilocal warm-up, 4 runs (120 atoms): 351 to 1,007 s each on 16 vCPUs (AMD EPYC, Intel Xeon).", "PBEsol single point without a core hole, in VASP, from a semilocal warm-up (120 atoms): 292 s on 16 vCPUs (AMD EPYC)."]}